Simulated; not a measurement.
{"formula": "Ba6Fe8S15", "space_group": "I4/m", "property": "surface energy and band edges", "of": {"face": "(1 0 1)", "termination": "half a plane of S, with Fe at 0.47 Å beneath it as cut"}, "method": {"name": "r²SCAN on a slab", "program": "dft", "known_error": "Magnets with a gap are untested, and on ten faces of other crystals ionisation energies were on average 0.8 eV too low in r²SCAN and 0.4 eV off in HSE06, and up to 1.7 and 1.1 too low."}, "notes": ["Those differ slightly, which adds to the error of any difference between the runs, and can by itself fail a check.", "The slab was started in the crystal's magnetic order, and no other was tried at the face.", "The moments are sizes, for each element's outermost atoms, however deep those lie. Each is within a sphere whose radius is about 0.4 of its atom's shortest bond, so a change in that bond at the face changes the value by that alone.", "The cut leaves half of one plane on each side, and a face that ends in a whole plane can have very different values.", "The cut breaks 14.6 Ba–S (3.22 to 3.55 Å), 4.5 Fe–S (2.26 to 2.34 Å) and 2.3 Fe–Fe (2.63 Å) bonds per nm², for the two new faces together.", "The slab's atoms weren't shaken in DFT, so any distortion that orders the orbitals at the face may have been missed. In our tests with a U on six faces whose ions have a choice of orbitals, shaking lowered two surface energies, by 12 and 23%.", "The slab is bare and stoichiometric. A learned potential (PET-OMat) chose its cut and starting positions, from which r²SCAN relaxed it, with its middle held. A reconstruction may have been missed.", "The remaining notes are on the crystal's structure and ground state.", "r²SCAN's large moments can open a gap in a chalcogenide or pnictide of Fe, Co or Ni that is really a metal, as FeSe is, though a real gap may also be over twice as wide.", "r²SCAN can choose the wrong magnetic order, or give one to a crystal that really has none."], "caution": "Some of these results are doubtful; see the notes after them.", "structure": {"cell": {"a": 11.55, "c": 10.15}, "sites": [["Ba", "4e", 0, 0, 0.3044], ["Ba", "8h", 0.1266, 0.2516, 0], ["Fe", "16i", 0.0636, 0.3452, 0.3703], ["S", "2a", 0, 0, 0], ["S", "4c", 0, 0.5, 0], ["S", "8h", 0.3065, 0.6105, 0], ["S", "16i", 0.078, 0.7233, 0.2304]], "relaxed_in": "r²SCAN", "starting_structure": "a measured one from the Crystallography Open Database", "slab": {"atoms": 174, "thickness_A": 22.9, "surface_cell": {"a": 11.55, "b": 15.38, "gamma": 90.0}}}, "values": {"surface_energy_J_per_m2": 0.57, "ionisation_energy_eV": 4.87, "electron_affinity_eV": 4.51, "gap_at_face_eV": 0.36, "tensile_surface_stress_averaged_over_directions_N_per_m": 0.3, "outer_atoms_move_out_from_slab_middle_A": {"S": {"least": -0.27, "greatest": 0.06}}, "moment_within_spheres_of_topmost_atoms_μB": {"Fe": 3.0}, "their_moment_within_spheres_in_the_crystal_μB": {"Fe": 3.31}}, "ground_state": {"method": "r²SCAN", "program": "dft", "energy_above_hull_meV_per_atom": 14, "magnetic_order": "antiferromagnetic"}, "notes_on_the_results": {"notes": ["Relaxing moves Fe atoms by up to 1.7 Å, so the values are of a face that has rearranged, and may no longer end as it was cut.", "A calculation of the band edges in HSE06 failed.", "Another cut of this face gives 0.53 J/m², as the mean of its two sides."]}, "run_times": {"this_property": ["The learned potential PET-OMat, first guess at the structure, which DFT may not use (58 atoms): 12 s on 4 vCPUs (AMD EPYC).", "The learned potential PET-OMat, screening and relaxations of candidate slabs, 6 runs: from 7 s (at most 96 atoms) to 14 min (at most 200 atoms, 11 faces) on 16 vCPUs (AMD EPYC), summing to 23 min.", "r²SCAN relaxation in a fixed cell, 8 runs (spin-polarised, cell with vacuum): from 2.4 min (58 atoms, 6 k-points, 6 steps) to 17 min (116 atoms, 6 k-points, 6 steps) on 16 vCPUs, summing to 51 min.", "r²SCAN relaxation in a fixed cell, 5 runs (spin-polarised, cell with vacuum): from 6.2 min (174 atoms, 6 k-points, 4 steps) to 18 min (174 atoms, 12 k-points, 6 steps) on 32 vCPUs, summing to 48 min.", "r²SCAN single point, 23 runs (spin-polarised): from 29 s (58 atoms, 3×3×3 k-mesh) to 13 min (174 atoms, 6 k-points, cell with vacuum) on 16 vCPUs (AMD EPYC), summing to 94 min.", "r²SCAN single point, 4 runs (spin-polarised, cell with vacuum): from 7.8 min (116 atoms, 20 k-points) to 24 min (174 atoms, 20 k-points) on 32 vCPUs, summing to 62 min.", "r²SCAN single point with band energies, 7 runs (spin-polarised): from 21 s (58 atoms, 8 k-points, bands at 1 k-point) to 28 min (174 atoms, 6 k-points, bands at 12 k-points, cell with vacuum) on 16 vCPUs (AMD EPYC), summing to 1.7 h.", "r²SCAN single point with band energies (174 atoms, 20 k-points, bands at 14 k-points, spin-polarised, cell with vacuum): 26 min on 32 vCPUs (AMD EPYC).", "HSE06 single point with band energies, 2 runs (58 atoms, 4 k-points, bands at 3 k-points, spin-polarised): 32 min to 1.9 h each on 32 vCPUs (AMD EPYC).", "PBEsol+U single point (58 atoms, 2 k-points, spin-polarised): 2.1 min on 4 vCPUs (AMD EPYC).", "PBEsol+U search for the lowest filling of the orbitals (58 atoms, 2 k-points, spin-polarised, light settings): 7.6 min on 16 vCPUs (AMD EPYC).", "PBEsol+U single point (58 atoms, 2 k-points, spin-polarised): 38 s on 4 vCPUs (AMD EPYC).", "HSE06 single point, 2 runs (58 atoms, 4 k-points, spin-polarised, cell with vacuum): 12 to 19 min each on 16 vCPUs (AMD EPYC).", "HSE06 single point, 2 runs (116 atoms, 2 k-points, spin-polarised, cell with vacuum): 16 to 17 min each on 32 vCPUs (Intel Xeon).", "HSE06 single point, out of memory, 2 runs (116 atoms, 4 k-points, spin-polarised, cell with vacuum): 25 to 34 s each on 16 vCPUs (AMD EPYC).", "Together these used 251 vCPU-hours.", "These runs were for 6 cuts of its faces together."]}}